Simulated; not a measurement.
{"step": "NbCl* → Nb* + Cl*", "face": "NbSi₂(10-12)", "about": "Part of a network of reactions for the thermal atomic layer deposition of NbSi2 on itself. The slab was cut from the crystal at rev-vdW-DF2's lattice (a = 4.810, c = 6.607 Å), and is 7.6 Å thick, with its lowest 52% of atoms held and Si outermost. In rev-vdW-DF2 it had the lowest surface energy, by only 1 to 3%, of 24 endings of 6 low-index faces that aren't polar, each in its smallest cell, at chemical potentials midway between those of the film's equilibria with its two neighbouring solids. In rev-vdW-DF2's tests of this slab with Cl, CO and an adatom, a finer k-mesh than the energies' moved an energy of adsorption by up to 0.006 eV (0.5%), a wider cell (where the site was the same) by 0.01 eV (1.0%), and more held layers by 0.03 eV (2.5%), where the percentages are of those energies' mean size.", "method": "Plane-wave PAW DFT in our DFT code. rev-vdW-DF2 made the structures and vibrations, from starts that learned potentials proposed, and r²SCAN+rVV10, optB88-vdW and RPBE are single points on those structures. optB88-vdW is close kin to rev-vdW-DF2, so their agreement shows little, and RPBE has no dispersion, so it binds large fragments too weakly. A star marks what is adsorbed. Each fragment is alone in its cell on a clean face, where a film that grows is crowded and rough. Energies are electronic, with no zero-point energy unless they say so. The slab is Nb27Si60, with its lowest 45 atoms held, in a cell of 1.53 nm² by 25 Å, with a dipole correction. Its k-mesh is 2×2 shifted for structures and 3×3 shifted for energies, which are extrapolated from a Gaussian smearing of 0.2 eV. Each energy had a search for lower electronic states. rev-vdW-DF2's also tested for a magnet, and the other methods have spin only where it found one. Wavenumbers are with the slab held still, so by the reduced mass the stretch of a bond to one of its atoms is too low, by up to about half where that atom is much the lighter. Reactants and products are each at their lowest found, and apart, from runs that aren't among those timed here. Atoms count as bonded within 1.22 times the sum of their covalent radii plus 0.1 Å, and hollows of different stacking aren't told apart.", "search": "The learned potential PET-MAD began 18 scans and 40 guesses with the bonds half made, and refined the lowest, which it also tried at 24 other places. Another learned potential climbed from 32 copies of the lowest tops. DFT tried 3 of the lowest paths, and a lower one may exist. Moves between sites and conformers are taken to be faster than the step. One calculator jumped between all these structures, which is the likely cause of any warning on its trajectory's energy.", "known_errors": ["Against 15 barriers of small molecules on Ru, Rh, Ir and NiAl, derived from measurements (three are those of functionals that match molecular beams, one of them RPBE), the mean absolute error was 0.41 eV (46% of the mean size) in rev-vdW-DF2, 0.50 (55%) in r²SCAN+rVV10, 0.35 (39%) in optB88-vdW and 0.16 (18%) in RPBE. On average rev-vdW-DF2 put the 7 from the gas 0.56 eV (77%) too low, the 5 splittings on the surface 0.29 eV (31%) too low and the 3 recombinations 0.28 eV (22%) too high. In rev-vdW-DF2, 29 differences between them of over 0.2 eV (0.87 on average) were 58% off, and 86% had the right sign. So rev-vdW-DF2 missed our pass mark (0.2 eV and 25%, with differences under 50% off and 85% right in sign). RPBE met it. Trends between faces are barely tested. No measured case had a halogen, a precursor or a large ligand, or was on Mo or a silicide.", "In all 26 whole reactions that were checked against tabulated enthalpies (of metal halides, carbonyls and RuO₄), all four methods put the way from the gaseous precursor to the film too far uphill, by a mean 1.6 to 1.9 eV a molecule (47% to 57% of the mean size). Their spread doesn't show this error, and how it's shared among the steps is unknown.", "A random 162 steps were searched again on PET-MAD alone, about three times as hard and from another seed. In rev-vdW-DF2 its top was over 0.1 eV lower (about 14% of a typical barrier) in 24, and that much higher in 11. Only 10 of the lower ones were converged saddles that lead to the products, and those were at most 0.5 eV lower.", "As a test of the program alone, VASP made r²SCAN+rVV10 single points on the same structures for 1099 steps of smaller fragments without spin. Its barriers differed from our DFT code's by a mean 0.004 eV (0.6% of their mean size), and by at most 0.03."], "outcome": "The top is a saddle that was converged on DFT's forces, with a negative curvature along its mode. DFT relaxations from its two sides gave the structures before and after it. Those could stop at 0.05 eV/Å, so either may be a shelf and no true minimum.", "top_above_the_reactants_eV": {"rev-vdW-DF2": 1.2, "r²SCAN+rVV10": 1.29, "optB88-vdW": 1.22, "RPBE": 1.38, "range": "0.18 eV, 14% of their mean size (0.09 eV without RPBE)"}, "reaction_energy_eV": {"rev-vdW-DF2": 0.78, "r²SCAN+rVV10": 0.58, "optB88-vdW": 0.82, "RPBE": 1.02, "range": "0.44 eV, 55% of their mean size (0.24 eV without RPBE)", "signs": "agree"}, "rates": {"about": "By transition-state theory, at kT/h over the highest in free energy of the top and the two sides, with no tunnelling, diffusion or count of equivalent paths. Where two fragments meet, a constant is per site, and is to be multiplied by both coverages. The adsorbate's atoms vibrate harmonically on a rigid slab, with imaginary modes and those under 50 cm⁻¹ raised to that, which understates the entropy of what is loosely bound.", "°C": [200, 300, 400], "forward": {"rev-vdW-DF2_zero_point_change_to_the_top_eV": -0.01, "rev-vdW-DF2_prefactor_over_the_top_at_300_°C_per_s": "1.3e+12", "log10_rate_constant_per_s": {"rev-vdW-DF2": [-0.6, 1.6, 3.2], "r²SCAN+rVV10": [-1.5, 0.9, 2.6], "optB88-vdW": [-0.8, 1.4, 3.0], "RPBE": [-2.5, 0.1, 1.9], "range": [1.9, 1.5, 1.3], "range_without_RPBE": [0.9, 0.7, 0.6]}}, "backward": {"rev-vdW-DF2_zero_point_change_to_the_top_eV": -0.02, "rev-vdW-DF2_prefactor_over_the_top_at_300_°C_per_s": "6.7e+12", "log10_rate_constant_per_s": {"rev-vdW-DF2": [8.5, 9.3, 9.8], "r²SCAN+rVV10": [5.5, 6.8, 7.7], "optB88-vdW": [8.7, 9.4, 9.9], "RPBE": [9.2, 9.8, 10.3], "range": [3.7, 3.0, 2.6], "range_without_RPBE": [3.2, 2.6, 2.2]}}}, "in_rev-vdW-DF2": {"apart": {"NbCl*": "Nb to 2 Nb and 5 Si", "Nb*": "Nb to 3 Nb and 6 Si", "Cl*": "Cl to 1 Nb and 1 Si"}, "along_the_path": {"before": {"eV_against_the_top_on_the_structures_mesh": -0.64, "parting_Nb1–Cl2_Å": 2.48, "bonded": "Nb to 2 Nb and 5 Si; Cl to 1 Nb"}, "top": {"eV_against_the_top_on_the_structures_mesh": 0.0, "parting_Nb1–Cl2_Å": 3.4, "bonded": "Nb to 2 Nb and 5 Si; Cl to 1 Nb and 1 Si"}, "after": {"eV_against_the_top_on_the_structures_mesh": -0.25, "parting_Nb1–Cl2_Å": 4.21, "bonded": "Nb to 2 Nb and 5 Si; Cl to 1 Nb and 1 Si"}}, "at_the_top": {"bonds_to_the_slab_Å": {"Nb1–Si(s)": [2.5, 2.55, 2.67, 2.68, 2.68], "Nb1–Nb(s)": [2.99, 3.27], "Cl2–Nb(s)": [2.56], "Cl2–Si(s)": [2.69]}, "bader_charge_e": 0.09, "bader_charges_e": {"Nb1": 0.71, "Cl2": -0.62}, "work_function_eV": {"clean": 4.98, "with_it": 4.71}, "d_band_centre_of_the_bonded_atoms_when_clean_eV": 0.64, "largest_move_of_a_slab_atom_Å": 0.36, "wavenumbers_cm-1": "132i 78 120 171 210 222", "structure_Å": "Nb1 0.00 0.00 0.86; Cl2 -3.14 -0.96 1.76; Si(s) -0.08 0.18 -1.63; Nb(s) -2.45 -0.73 -0.70; Nb(s) 0.72 2.76 -0.74; Si(s) 1.76 -1.35 -0.65; Si(s) -0.53 -2.47 0.00; Si(s) 2.38 0.93 0.06; Si(s) -1.64 1.79 0.08; Si(s) -4.79 -2.01 -0.09"}}, "notes_on_the_results": {"doubts": ["Nb* moves an atom of the slab by 0.81 Å, so it doesn't simply lie on the face as that was cut."]}, "run_times": ["a search for a fragment's poses with the learned potential PET-MAD (89 atoms): 205 s on 16 vCPUs (AMD EPYC).", "a search for a step's saddles with the learned potential PET-MAD (89 atoms): 1,652 s on 16 vCPUs (AMD EPYC).", "rev-vdW-DF2 search for a saddle and its ends in our DFT code, with the learned potential PET-MAD choosing the steps (89 atoms): 1,068 s on 16 vCPUs (AMD EPYC).", "rev-vdW-DF2 relaxation of a slab in our DFT code (87 atoms): 33 s on 16 vCPUs (AMD EPYC).", "rev-vdW-DF2 single point on a slab in our DFT code, with a search for lower electronic states, 3 runs (87 to 89 atoms): 16 to 305 s each on 16 vCPUs (AMD EPYC, Intel Xeon).", "r²SCAN+rVV10 single point on a slab in our DFT code, with a search for lower electronic states, 2 runs (87 to 89 atoms): 89 to 173 s each on 16 vCPUs (AMD EPYC).", "optB88-vdW single point on a slab in our DFT code, with a search for lower electronic states, 2 runs (87 to 89 atoms): 48 to 73 s each on 16 vCPUs (AMD EPYC).", "RPBE single point on a slab in our DFT code, with a search for lower electronic states, 2 runs (87 to 89 atoms): 24 to 57 s each on 16 vCPUs (AMD EPYC).", "searches for saddles and their ends with a learned potential, and not DFT (89 atoms): 32 s on one shared H100.", "rev-vdW-DF2 force constants of an adsorbate by finite differences in our DFT code (89 atoms): 140 s on 16 vCPUs (AMD EPYC)."]}